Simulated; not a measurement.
{"series": "interstitial H in a stack of h-BN on monolayer MoS₂, by its depth at interface 1, monolayer MoS₂ under h-BN", "what_changes": "its depth, and with it the local bonds and strain, and the potential of any built-in field, which in a glass is an accident of this small cell", "about": "These values are gathered from the members' own records, and the series may have further members that aren't given here. A pair of members is compared in the methods that have both. The methods disagree on it if two put it in opposite orders, each by more than any stated margin, and it's otherwise too close to tell if one is within that margin. Signs are counted likewise. A percentage is null where the mean size is within the margin. Agreement between methods doesn't show that they're right.", "quantities": [{"quantity": "the formation energy of charge −1, in eV, with atoms exchanged with their elements and the Fermi level at the valence edge of monolayer MoS₂", "methods_and_checks": ["Plane-wave PAW DFT, with waves that fade out about a cutoff of 510 eV and end at 561, the one k-point (¼, ¼, ¼) and 0.01 eV of Gaussian smearing. The meta-GGA r²SCAN and the screened hybrid HSE06 each relaxed all the atoms, at a fixed lattice. In this stack r²SCAN has rVV10 and HSE06 has D3(BJ), and the others have no dispersion. In the model that corrects for periodic images, the sheet has its bulk crystal's permittivities over one layer's spacing, and a further 0.6 Å of vacuum, with smoothed edges, parts it from the insulator on each side. That width was fitted to the far atoms' potentials in 58 charged states of such stacks with glasses, and in five with h-BN. Each cell is a periodic stack of 200 to 350 atoms or so, and a charge's images are corrected for in a model of layered dielectrics. Each charge has the lowest form that a search found near that site with the charge kept at the defect. Where a level lies outside the stack's gap, one of its charges is only metastable, and may lie several eV over a form that gives its carrier to the bands. A layer's band edges are calculated apart, in the same functional on a k-mesh, and lined up by the potential at its inner atoms. They are the bulk material's, and lack a thin layer's confinement, though a monolayer's are those of the lone sheet. A crystal's have r²SCAN's shift from spin–orbit coupling, which nothing else has, and a glass's lie in the tails of its bands. Against 10 measured levels of dangling bonds at Si and SiC under SiO₂, HSE06 was 0.58 eV off on average (28% of the gap). That failed our check, as it did no better between like cases than predicting no change. On Si its +1/0 levels were on average 0.31 eV too low (28%), and its 0/−1 levels 0.13 eV too high (12%). On SiC those of a C adatom over a second-layer C, which may not be the measured centre, were 2.01 eV too high (62%). Against 46 measured levels of main-group defects in bulk crystals, placed in the middle of such stacks' channels, HSE06 gave a value for 43, and was 0.13 eV off on average (7% of the gap). That missed our marks, but beat predicting no change between like cases. Against 24 measured levels of transition metals placed likewise, HSE06 was 0.18 eV off on average (13% of the gap). That passed our check. Against 9 measured levels in insulators, which are less surely assigned, HSE06 gave a value for 7, and was 0.54 eV off on average (8% of the insulator's calculated gap), mostly too low. That missed our marks, but beat predicting no change between like cases. Against 36 measured valence offsets at insulators, HSE06 was 0.73 eV off on average (36% of their size), mostly too low. That missed our marks, but beat predicting no change between like cases. HSE06's isotropic hyperfine couplings were a median of 22% from 9 measured ones. That missed our marks, but beat predicting no change between like cases."], "members": [{"member": "0.5 Å into the monolayer MoS₂ from interface 1, monolayer MoS₂ under h-BN (started beside S42)", "note": "In HSE06's charge +1 and −1 the whole sheet has slid along the film, as only so small a cell allows. That is in its energy. In HSE06's charge +1 and −1 the atoms that have moved or rebonded reach nearly or right across the cell, so that form may need its own periodic images. ", "HSE06": 3.41, "HISS": 3.53, "r²SCAN": 3.18}, {"member": "0.5 Å into the monolayer MoS₂ from interface 1, monolayer MoS₂ under h-BN (started beside N179)", "note": "In HSE06's charge +1 and −1 the whole sheet has slid along the film, as only so small a cell allows. That is in its energy. In HSE06's charge +1 and −1 the atoms that have moved or rebonded reach nearly or right across the cell, so that form may need its own periodic images. ", "HSE06": 3.41, "HISS": 3.53, "r²SCAN": 3.18}, {"member": "3.4 Å into the h-BN from interface 2, monolayer MoS₂ over h-BN (started beside N183)", "note": "Its own record counts from the other face of monolayer MoS₂, whose edge differs by -0.00 eV in HSE06. In HSE06's charge +1 and −1 the whole sheet has slid along the film, as only so small a cell allows. That is in its energy. In HSE06's charge +1, 0 and −1 the atoms that have moved or rebonded reach nearly or right across the cell, so that form may need its own periodic images. In HSE06's charge −1 one of the h-BN's layers has slid by 1.4 Å, as only so small a cell allows. That is in its energy, but not in the distortions.", "HSE06": 4.46, "HISS": 4.99, "r²SCAN": 4.1}], "agreement": {"margin": 0.05, "all methods": {"on_each_member's_sign": {"agree": 3, "disagree": 0}, "on_each_pair's_order": {"agree": 2, "disagree": 0, "too_close_to_tell": 1}}, "HISS against HSE06": {"on_each_member's_sign": {"agree": 3, "disagree": 0}, "on_each_pair's_order": {"agree": 2, "disagree": 0, "too_close_to_tell": 1}, "mean_difference": 0.257, "mean_absolute_difference_as_percent_of_the_mean_size": 6.8, "mean_absolute_difference_in_changes_between_members_as_percent_of_their_mean_size": 39.0}, "r²SCAN against HSE06": {"on_each_member's_sign": {"agree": 3, "disagree": 0}, "on_each_pair's_order": {"agree": 2, "disagree": 0, "too_close_to_tell": 1}, "mean_difference": -0.273, "mean_absolute_difference_as_percent_of_the_mean_size": 7.3, "mean_absolute_difference_in_changes_between_members_as_percent_of_their_mean_size": 12.4}}}, {"quantity": "the level +1/−1, in eV over the valence edge of monolayer MoS₂", "methods_and_checks": ["Plane-wave PAW DFT, with waves that fade out about a cutoff of 510 eV and end at 561, the one k-point (¼, ¼, ¼) and 0.01 eV of Gaussian smearing. The meta-GGA r²SCAN and the screened hybrid HSE06 each relaxed all the atoms, at a fixed lattice. In this stack r²SCAN has rVV10 and HSE06 has D3(BJ), and the others have no dispersion. In the model that corrects for periodic images, the sheet has its bulk crystal's permittivities over one layer's spacing, and a further 0.6 Å of vacuum, with smoothed edges, parts it from the insulator on each side. That width was fitted to the far atoms' potentials in 58 charged states of such stacks with glasses, and in five with h-BN. Each cell is a periodic stack of 200 to 350 atoms or so, and a charge's images are corrected for in a model of layered dielectrics. Each charge has the lowest form that a search found near that site with the charge kept at the defect. Where a level lies outside the stack's gap, one of its charges is only metastable, and may lie several eV over a form that gives its carrier to the bands. A layer's band edges are calculated apart, in the same functional on a k-mesh, and lined up by the potential at its inner atoms. They are the bulk material's, and lack a thin layer's confinement, though a monolayer's are those of the lone sheet. A crystal's have r²SCAN's shift from spin–orbit coupling, which nothing else has, and a glass's lie in the tails of its bands. Against 10 measured levels of dangling bonds at Si and SiC under SiO₂, HSE06 was 0.58 eV off on average (28% of the gap). That failed our check, as it did no better between like cases than predicting no change. On Si its +1/0 levels were on average 0.31 eV too low (28%), and its 0/−1 levels 0.13 eV too high (12%). On SiC those of a C adatom over a second-layer C, which may not be the measured centre, were 2.01 eV too high (62%). Against 46 measured levels of main-group defects in bulk crystals, placed in the middle of such stacks' channels, HSE06 gave a value for 43, and was 0.13 eV off on average (7% of the gap). That missed our marks, but beat predicting no change between like cases. Against 24 measured levels of transition metals placed likewise, HSE06 was 0.18 eV off on average (13% of the gap). That passed our check. Against 9 measured levels in insulators, which are less surely assigned, HSE06 gave a value for 7, and was 0.54 eV off on average (8% of the insulator's calculated gap), mostly too low. That missed our marks, but beat predicting no change between like cases. Against 36 measured valence offsets at insulators, HSE06 was 0.73 eV off on average (36% of their size), mostly too low. That missed our marks, but beat predicting no change between like cases. HSE06's isotropic hyperfine couplings were a median of 22% from 9 measured ones. That missed our marks, but beat predicting no change between like cases."], "members": [{"member": "in charge +1, 0.5 Å into the h-BN from interface 1, monolayer MoS₂ under h-BN; in charge −1, 0.5 Å into the monolayer MoS₂ from interface 1, monolayer MoS₂ under h-BN (started beside S42)", "note": "In HSE06's charge +1 and −1 the whole sheet has slid along the film, as only so small a cell allows. That is in its energy. In HSE06's charge +1 and −1 the atoms that have moved or rebonded reach nearly or right across the cell, so that form may need its own periodic images. ", "HSE06": 2.07, "HISS": 2.18, "TASK": 1.89, "r²SCAN": 1.78}, {"member": "in charge +1, 0.5 Å into the h-BN from interface 1, monolayer MoS₂ under h-BN; in charge −1, 0.5 Å into the monolayer MoS₂ from interface 1, monolayer MoS₂ under h-BN (started beside N179)", "note": "In HSE06's charge +1 and −1 the whole sheet has slid along the film, as only so small a cell allows. That is in its energy. In HSE06's charge +1 and −1 the atoms that have moved or rebonded reach nearly or right across the cell, so that form may need its own periodic images. ", "HSE06": 2.07, "HISS": 2.18, "TASK": 1.89, "r²SCAN": 1.78}, {"member": "in charge +1, 3.1 Å into the h-BN from interface 2, monolayer MoS₂ over h-BN; in charge −1, 3.4 Å into the h-BN from interface 2, monolayer MoS₂ over h-BN (started beside N183)", "note": "Its own record counts from the other face of monolayer MoS₂, whose edge differs by -0.00 eV in HSE06. In HSE06's charge +1 and −1 the whole sheet has slid along the film, as only so small a cell allows. That is in its energy. In HSE06's charge +1, 0 and −1 the atoms that have moved or rebonded reach nearly or right across the cell, so that form may need its own periodic images. In HSE06's charge −1 one of the h-BN's layers has slid by 1.4 Å, as only so small a cell allows. That is in its energy, but not in the distortions.", "HSE06": 2.56, "HISS": 2.87, "TASK": 2.38, "r²SCAN": 2.21}], "agreement": {"margin": 0.05, "HISS against HSE06": {"on_each_member's_sign": {"agree": 3, "disagree": 0}, "on_each_pair's_order": {"agree": 2, "disagree": 0, "too_close_to_tell": 1}, "mean_difference": 0.177, "mean_absolute_difference_as_percent_of_the_mean_size": 7.9, "mean_absolute_difference_in_changes_between_members_as_percent_of_their_mean_size": 40.8}, "TASK against HSE06": {"on_each_member's_sign": {"agree": 3, "disagree": 0}, "on_each_pair's_order": {"agree": 2, "disagree": 0, "too_close_to_tell": 1}, "mean_difference": -0.18, "mean_absolute_difference_as_percent_of_the_mean_size": 8.1, "mean_absolute_difference_in_changes_between_members_as_percent_of_their_mean_size": 0.0}, "r²SCAN against HSE06": {"on_each_member's_sign": {"agree": 3, "disagree": 0}, "on_each_pair's_order": {"agree": 2, "disagree": 0, "too_close_to_tell": 1}, "mean_difference": -0.31, "mean_absolute_difference_as_percent_of_the_mean_size": 13.9, "mean_absolute_difference_in_changes_between_members_as_percent_of_their_mean_size": 12.2}}}, {"quantity": "the formation energy of charge +1, in eV, with atoms exchanged with their elements and the Fermi level at the valence edge of monolayer MoS₂", "methods_and_checks": ["Plane-wave PAW DFT, with waves that fade out about a cutoff of 510 eV and end at 561, the one k-point (¼, ¼, ¼) and 0.01 eV of Gaussian smearing. The meta-GGA r²SCAN and the screened hybrid HSE06 each relaxed all the atoms, at a fixed lattice. In this stack r²SCAN has rVV10 and HSE06 has D3(BJ), and the others have no dispersion. In the model that corrects for periodic images, the sheet has its bulk crystal's permittivities over one layer's spacing, and a further 0.6 Å of vacuum, with smoothed edges, parts it from the insulator on each side. That width was fitted to the far atoms' potentials in 58 charged states of such stacks with glasses, and in five with h-BN. Each cell is a periodic stack of 200 to 350 atoms or so, and a charge's images are corrected for in a model of layered dielectrics. Each charge has the lowest form that a search found near that site with the charge kept at the defect. Where a level lies outside the stack's gap, one of its charges is only metastable, and may lie several eV over a form that gives its carrier to the bands. A layer's band edges are calculated apart, in the same functional on a k-mesh, and lined up by the potential at its inner atoms. They are the bulk material's, and lack a thin layer's confinement, though a monolayer's are those of the lone sheet. A crystal's have r²SCAN's shift from spin–orbit coupling, which nothing else has, and a glass's lie in the tails of its bands. Against 10 measured levels of dangling bonds at Si and SiC under SiO₂, HSE06 was 0.58 eV off on average (28% of the gap). That failed our check, as it did no better between like cases than predicting no change. On Si its +1/0 levels were on average 0.31 eV too low (28%), and its 0/−1 levels 0.13 eV too high (12%). On SiC those of a C adatom over a second-layer C, which may not be the measured centre, were 2.01 eV too high (62%). Against 46 measured levels of main-group defects in bulk crystals, placed in the middle of such stacks' channels, HSE06 gave a value for 43, and was 0.13 eV off on average (7% of the gap). That missed our marks, but beat predicting no change between like cases. Against 24 measured levels of transition metals placed likewise, HSE06 was 0.18 eV off on average (13% of the gap). That passed our check. Against 9 measured levels in insulators, which are less surely assigned, HSE06 gave a value for 7, and was 0.54 eV off on average (8% of the insulator's calculated gap), mostly too low. That missed our marks, but beat predicting no change between like cases. Against 36 measured valence offsets at insulators, HSE06 was 0.73 eV off on average (36% of their size), mostly too low. That missed our marks, but beat predicting no change between like cases. HSE06's isotropic hyperfine couplings were a median of 22% from 9 measured ones. That missed our marks, but beat predicting no change between like cases."], "members": [{"member": "0.5 Å into the h-BN from interface 1, monolayer MoS₂ under h-BN (started beside S42)", "note": "In HSE06's charge +1 and −1 the whole sheet has slid along the film, as only so small a cell allows. That is in its energy. In HSE06's charge +1 and −1 the atoms that have moved or rebonded reach nearly or right across the cell, so that form may need its own periodic images. ", "HSE06": -0.73, "HISS": -0.82, "r²SCAN": -0.38}, {"member": "0.5 Å into the h-BN from interface 1, monolayer MoS₂ under h-BN (started beside N179)", "note": "In HSE06's charge +1 and −1 the whole sheet has slid along the film, as only so small a cell allows. That is in its energy. In HSE06's charge +1 and −1 the atoms that have moved or rebonded reach nearly or right across the cell, so that form may need its own periodic images. ", "HSE06": -0.73, "HISS": -0.82, "r²SCAN": -0.38}, {"member": "3.1 Å into the h-BN from interface 2, monolayer MoS₂ over h-BN (started beside N183)", "note": "Its own record counts from the other face of monolayer MoS₂, whose edge differs by -0.00 eV in HSE06. In HSE06's charge +1 and −1 the whole sheet has slid along the film, as only so small a cell allows. That is in its energy. In HSE06's charge +1, 0 and −1 the atoms that have moved or rebonded reach nearly or right across the cell, so that form may need its own periodic images. In HSE06's charge −1 one of the h-BN's layers has slid by 1.4 Å, as only so small a cell allows. That is in its energy, but not in the distortions.", "HSE06": -0.66, "HISS": -0.75, "r²SCAN": -0.32}], "agreement": {"margin": 0.05, "all methods": {"on_each_member's_sign": {"agree": 3, "disagree": 0}, "on_each_pair's_order": {"agree": 2, "disagree": 0, "too_close_to_tell": 1}}, "HISS against HSE06": {"on_each_member's_sign": {"agree": 3, "disagree": 0}, "on_each_pair's_order": {"agree": 2, "disagree": 0, "too_close_to_tell": 1}, "mean_difference": -0.09, "mean_absolute_difference_as_percent_of_the_mean_size": 12.7, "mean_absolute_difference_in_changes_between_members_as_percent_of_their_mean_size": null}, "r²SCAN against HSE06": {"on_each_member's_sign": {"agree": 3, "disagree": 0}, "on_each_pair's_order": {"agree": 2, "disagree": 0, "too_close_to_tell": 1}, "mean_difference": 0.347, "mean_absolute_difference_as_percent_of_the_mean_size": 49.1, "mean_absolute_difference_in_changes_between_members_as_percent_of_their_mean_size": null}}}]}